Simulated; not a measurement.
{"formula": "BaCuInSe3", "space_group": "Cmcm", "property": "lattice thermal conductivity", "of": {"temperature_K": 600}, "method": {"name": "the phonons' Boltzmann equation with three-phonon, four-phonon and isotope scattering, and wave-like tunnelling between branches, on forces from r²SCAN+rVV10", "program": "The DFT code, phono3py 4.13 and FourPhonon 1.3, with our own scripts for the force constants", "known_error": "In our tests near 300 K, some in PBEsol, crystals that were too anharmonic for this method or had imaginary modes came out at 0.3 to 4 times the measured value."}, "notes": ["The crystal is taken as perfectly ordered, and any mixing of its elements on one kind of site, as in a solid solution, would usually lower the conductivity, and greatly if their masses differ widely.", "An element's sites are numbered in the order in which the structure lists them.", "Wavevectors q are in the reciprocal axes of the conventional cell.", "The remaining notes are on the crystal's structure and ground state.", "r²SCAN+rVV10 puts Cu's and Ag's filled d levels too high, so such a compound's gap is typically 0.6 to 1.1 eV too narrow, and can close."], "caution": "Some of these results are doubtful; see the notes after them.", "structure": {"cell": {"a": 4.119, "b": 13.464, "c": 10.62}, "sites": [["Ba", "4c", 0, 0.2519, 0.25], ["Cu", "4c", 0, 0.541, 0.25], ["In", "4a", 0, 0, 0], ["Se", "4c", 0, 0.9384, 0.25], ["Se", "8f", 0, 0.3663, 0.5507]], "relaxed_in": "r²SCAN+rVV10", "starting_structure": "a calculated one from the Open Quantum Materials Database"}, "values": {"conductivity_W_per_m_K": null}, "ground_state": {"method": "r²SCAN+rVV10", "program": "dft", "energy_above_hull_meV_per_atom": 48, "magnetic_order": "none"}, "notes_on_the_results": {"notes": ["The conductivity isn't settled, since in displacements as large as thermal motion's at 600 K the cubic forces are 37.9% of the harmonic ones, and we trust force constants of the lattice at rest only up to 30%. The fitted force constants give no imaginary phonon.", "Its phonons' widths are on average 11.7% of their frequencies, where we trust this perturbation theory only up to 8%. The solution itself came to 0.68 W/(m K), as a mean over directions. That and the figures below may be far off, and count as no values. In our tests, crystals that were too anharmonic mostly came out at 0.4 to 0.9 times their measured conductivities, but CuI at 4 times. The force constants were fitted to the forces in 118 randomly displaced supercells, without the long-range forces of Born charges, for which the crystal's gap in r²SCAN+rVV10 is too narrow.", "By direction, the solution came to 0.97 W/(m K) along a, 0.52 along b and 0.54 along c.", "The heat capacity is 1.68 MJ/(m³ K). In displacements as large as classical thermal motion's, the cubic forces are 38% of the harmonic ones. The strongest bonds set that figure, which says little of a loosely held atom. Over all the modes, most of which carry little heat, the phonons' widths are on average 11.7% of their frequencies. Four-phonon collisions make 14% of the scattering of those that carry the heat.", "Half of the heat is carried by phonons below 40 cm⁻¹, and nine tenths below 102, in a spectrum that reaches 193. Half is carried by free paths of over 3.6 nm, in modes that hold 1.5% of the heat capacity. Half is carried by phonons that are faster than 1.7 km/s, and half by those that live longer than 2.2 ps. These medians follow whichever modes still carry the heat, so more scattering can raise them.", "By frequency, in steps of 20 cm⁻¹ from zero, the shares of the heat are 18, 32, 22, 10, 7, 5 and 3%, with 3% above 140. By branch, counted from the lowest at each wavevector, the first 6 carry 16, 16, 24, 4, 7 and 3%, and the other 30 together 28%.", "These are the 8 modes with the largest shares of the heat on this mesh of 750 wavevectors, each with its number of equivalent wavevectors, its frequency, speed and lifetime, and their joint share: branch 3 at q = (0, 1/5, 0), ×2, 16 cm⁻¹, 3.3 km/s, 34 ps, 5.0%; branch 3 at q = (1/15, 0, 0), ×2, 23 cm⁻¹, 4.1 km/s, 18 ps, 4.8%; branch 2 at q = (1/15, 1/5, 0), ×4, 15 cm⁻¹, 1.9 km/s, 30 ps, 2.9%; branch 3 at q = (1/15, 1/5, 0), ×4, 28 cm⁻¹, 3.8 km/s, 4.5 ps, 1.7%; branch 3 at q = (1/15, 1/5, 1/5), ×8, 34 cm⁻¹, 3.3 km/s, 3.1 ps, 1.7%; branch 3 at q = (1/15, 0, 1/5), ×4, 30 cm⁻¹, 3.5 km/s, 4.3 ps, 1.6%; branch 3 at q = (0, 1/5, 1/5), ×4, 27 cm⁻¹, 3.2 km/s, 4.7 ps, 1.4%; branch 3 at q = (0, 0, 1/5), ×2, 23 cm⁻¹, 3.5 km/s, 5.5 ps, 1.3%. The modes nearest Γ also stand for the longer waves that the mesh misses, so their shares, and those of the lowest frequencies, depend on the mesh.", "It would be 12% higher without four-phonon scattering, the same with one isotope of each element, and the same by relaxation times, which treat every collision as resisting the flow. Tunnelling between modes gives 36% of it, or 0.25 W/(m K), which is left out of the shares of the heat above. Our own correction for the longest sound waves, which phono3py's mesh samples poorly, gives 7% of the conductivity. In grains of 100 nm, whose walls scatter every phonon, it is 0.62 W/(m K), or 91% as much. That includes 0.25 W/(m K) of tunnelling, which was calculated again with the walls' scattering added to the modes' widths. Of the heat in those grains, tunnelling aside, half is carried below 45 cm⁻¹ and nine tenths below 105, and the lowest three branches carry 52%. With tunnelling, the conductivity within such a grain is 0.90 W/(m K) along a, 0.46 along b and 0.51 along c. Tunnelling isn't calculated again for the mean values without four-phonon scattering and with one isotope of each element, but is held at 0.25 W/(m K).", "By the fitted force constants, the lowest optical mode at Γ is 42 cm⁻¹, moving the atoms mostly along a, with 35% of its kinetic energy on Se (34% on Se1), 34% on Ba and 31% on Cu; and the lowest mode of the waves that double the cell, at q = (0, 0, 1/2), is 25 cm⁻¹, moving the atoms mostly along b, with 40% of its kinetic energy on Se (27% on Se2 and 13% on Se1), 29% on Ba and 21% on In. Under 40 cm⁻¹ the fit can be off by tens of cm⁻¹, and can hide a weak instability. A mode can be low because its atoms are heavy, so these shares needn't show which atom is held most loosely.", "At 600 K its phonons are strongly damped. Heat then also shifts their frequencies, which is left out, and can change the value by a third or more.", "A separate calculation of its harmonic spectrum, by frozen waves, found no imaginary mode at its own wavevectors."]}, "run_times": {"this_property": ["Drawing of randomly displaced supercells: 2 s on 4 vCPUs (AMD EPYC).", "r²SCAN+rVV10 single point, 122 runs: from 18 s (48 atoms, 12 k-points) to 1.8 min (60 atoms, 24 k-points) on 16 vCPUs, summing to 83 min.", "phono3py and FourPhonon, phonon Boltzmann transport with three-phonon scattering and randomly sampled four-phonon processes, after a fit of force constants to given forces (12 atoms, 750 three-phonon q-points): 4.0 min on 16 vCPUs (AMD EPYC).", "Together these used 23 vCPU-hours."]}}